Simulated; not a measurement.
{"formula": "Ca5P8", "space_group": "C2/m", "property": "point defect", "of": {"defect": "S on P's site", "site": ["P", "4i", 0.2784, 0, 0.7422]}, "method": {"name": "HSE06 supercell at one k-point, with the atoms held where r²SCAN left them after a search in PBEsol, and corrected for its size", "program": "VASP 6.6.1, with our DFT code for the band gap and the permittivities, and pydefect 0.10.1 for the correction", "known_error": "Twenty donors' levels were 0.13 eV from measured ones on average, but the eight deeper than 0.1 eV were 0.3 off and the worst 1.2."}, "notes": ["Only the nearest neighbours are listed, so longer bonds may be left out.", "The remaining notes are on the crystal's structure and ground state.", "The gap in r²SCAN is typically 20 to 30% too narrow, by our tests."], "caution": "Some of these results are doubtful; see the notes after them.", "values": {"host_band_gap_eV": 1.88, "stable_charges": [1, -1], "transition_levels": [{"charges": "+1/-1", "above_valence_band_eV": 1.43, "below_conduction_band_eV": 0.45}]}, "structure": {"cell": {"a": 6.911, "b": 11.901, "c": 7.487, "beta": 108.2}, "sites": [["Ca", "2a", 0, 0, 0], ["Ca", "4g", 0, 0.325, 0], ["Ca", "4h", 0, 0.1654, 0.5], ["P", "4i", 0.2784, 0, 0.7422], ["P", "4i", 0.4475, 0, 0.3366], ["P", "8j", 0.2315, 0.3476, 0.7401]], "relaxed_in": "r²SCAN", "starting_structure": "a calculated one from the Materials Project"}, "ground_state": {"method": "r²SCAN", "program": "our DFT code", "energy_above_hull_meV_per_atom": 0, "magnetic_order": "none"}, "notes_on_the_results": {"notes": ["Charges from +1 to −1 were calculated, in a supercell of 52 atoms whose images lie 10.9 Å apart. There, at one mean-value k-point, away from Γ, VASP relaxed eleven defect structures with PBEsol, and then, with r²SCAN, the best at each charge that the defect held. A relaxation stops, often at its first step in the second functional, once it is predicted to gain under 4 meV more in the first or 8 meV in the second, and that gain is counted. One that runs out of steps may have up to 50 meV left. The size correction (after Kumagai and Oba) uses a static permittivity of 13.9 to 18.7 by axis. Of three sites it is on the one that is lowest at a charge of +1, by 0.04 and 2.65 eV in PBEsol. Its other charges were started only there, and on another site its levels may differ.", "VASP then ran HSE06 on four of the defect's structures and on the perfect cell, with the atoms held. Those are the states that were stable in r²SCAN or might become so, and the hybrid hasn't tested any other charge. The valence-band top is the perfect cell's highest level, moved by r²SCAN's step from its k-point to the true top, and the gap of 1.9 eV is HSE06's by our DFT code.", "As the Fermi level rises through the gap, the defect's charge goes from +1 to −1. (+1/−1) lies 1.43 eV above the valence-band top and 0.45 eV below the conduction-band bottom. It takes more than one electron at once (negative U), and there the charge 0 lies 0.10 eV higher.", "Counting from the valence-band top, the study from r²SCAN's energies, in the same gap, has (+1/0) at 1.33 eV; (0/−1) unsettled at 1.41 eV. That study's energy at a charge of 0 isn't plain r²SCAN's, whose self-interaction tends to spread a carrier. The trapped electron's energy is taken from its orbital, as calculated in the same structure without that carrier. Not all of that study's levels are settled.", "At a charge of +1, it has 1 P at 2.17 Å, where P had 1 P at 2.15 Å. At a charge of −1, it has 5 Ca at 2.77 to 2.81 Å, where P had 1 P at 2.15 Å and 4 Ca at 2.94 Å (of which 1 P is now 3.84 Å away), and lies 0.4 Å off the site, and one P atom has moved 1.3 Å away from the defect's site.", "With self-interaction taken out, the study in r²SCAN traps an electron 0.55 eV from the conduction-band bottom, at a charge of 0. Methods can differ by half an eV or more on such a carrier, even on one structure."]}, "run_times": {"this_property": ["Our DFT code, r²SCAN single point (13 atoms, 32 k-points): 10 s on 4 vCPUs (AMD EPYC).", "Our DFT code, HSE06 single point with band energies (13 atoms, 63 k-points, bands at 5 k-points): 3.4 min on 16 vCPUs (AMD EPYC).", "Our DFT code, r²SCAN single point with band energies (13 atoms, 63 k-points, bands at 4 k-points): 10 s on 4 vCPUs (AMD EPYC).", "Our DFT code, r²SCAN DFPT Γ-point phonons, permittivity and Born charges with their ground state (13 atoms, 84 k-points, further k-points of its own for the field's response): 61 s on 16 vCPUs (AMD EPYC).", "pydefect, finite-size charge corrections, 22 runs: 2 to 3 s each on 4 vCPUs, summing to 49 s.", "Its runs, timed or not, include those on the perfect crystal, and the semilocal search for the defect's structures."]}}